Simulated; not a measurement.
{"formula": "Rb2Sc2NpTe6", "space_group": "C2/m", "property": "altermagnetism and spin splitting", "method": {"name": "r²SCAN+rVV10", "program": "dft", "known_error": "Its classing of a given order agreed with a second analysis for all 137 antiferromagnets in our tests, so it is as sure as the calculated order and structure."}, "notes": ["These values belong to the calculated collinear order, which may well not be the real one, and another order would have others.", "The values leave out spin–orbit coupling.", "The remaining notes are on the crystal's structure and ground state.", "A partly filled 5f shell has several states in r²SCAN, and a calculation can end in one that is up to 0.1 eV per atom above the lowest, with another gap and another ranking of the magnetic orders.", "The moments on neptunium are the spins alone, without the orbital moment, which opposes the spin and is usually as large or larger. The real moments on neptunium, and their order, may be quite different, or they may vanish.", "With moments on an open 5f shell, the gap in r²SCAN+rVV10 was typically one to two thirds of HSE06's in our tests, both without spin–orbit coupling, which may narrow them.", "With spin–orbit coupling a gap in r²SCAN+rVV10 is usually too narrow, so it needn't be nearer the real one than the gap without.", "r²SCAN+rVV10 can choose the wrong magnetic order, or give one to a crystal that really has none."], "caution": "The crystal's structure or ground state is in some doubt; see the notes after the results.", "values": {"is_altermagnet": false, "largest_spin_moment_within_a_sphere_μB": 3.28}, "structure": {"cell": {"a": 7.387, "b": 12.852, "c": 8.954, "beta": 105.66}, "sites": [["Rb", "4g", 0, 0.1633, 0], ["Sc", "4h", 0, 0.3323, 0.5], ["Np", "2c", 0, 0, 0.5], ["Te", "4i", 0.2828, 0, 0.3062], ["Te", "8j", 0.2364, 0.1703, 0.6944]], "relaxed_in": "r²SCAN+rVV10", "starting_structure": "a calculated one from the Alexandria database"}, "ground_state": {"method": "r²SCAN+rVV10", "program": "dft", "energy_above_hull_meV_per_atom": 31, "magnetic_order": "antiferromagnetic"}, "notes_on_the_results": {"notes": ["In the calculated order, spins are opposed in all of the Np–Np pairs at 7.39 Å and in half at 7.41 Å. The real crystal's pattern can be another.", "It isn't an altermagnet, since a translation takes one spin's atoms to the other's, which makes the two spins' bands the same at every k-point. None of the orders that were searched is one.", "The remaining notes are on the crystal's structure and ground state.", "The ground state's band edges weren't searched for again with spin–orbit coupling, so its gap with that may be too wide."]}}